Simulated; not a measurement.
{"formula": "NaScO2", "space_group": "R-3m", "property": "Bader charges", "method": {"name": "r²SCAN, with Bader's analysis of the density", "program": "our DFT code", "known_error": "In our tests on over 100 crystals, our DFT code's and VASP's mean charges of an element differed by 0.01 e in the median, and by about 0.3 e at most, in perchlorates, where our DFT code's match a calculation with all the electrons."}, "notes": ["A Bader charge is not an oxidation state: in a salt it's usually smaller, and in an alloy it also counts how the atoms share the space.", "Our own script averages the atoms' charges, and gives any maximum of the density on a bond between two like atoms of a non-metal or metalloid to those atoms.", "The remaining notes are on the crystal's structure and ground state.", "The gap in r²SCAN is typically 20 to 30% too narrow, by our tests."], "caution": "The crystal's structure or ground state is in some doubt; see the notes after the results.", "values": {"mean_charges_e": {"Na": 0.86, "Sc": 2.05, "O": -1.45}, "mean_basin_volumes_Å3": {"Na": 7.9, "Sc": 8.4, "O": 15.1}}, "structure": {"cell": {"a": 3.156, "c": 16.187}, "sites": [["Na", "3a", 0, 0, 0], ["Sc", "3b", 0, 0, 0.5], ["O", "6c", 0, 0, 0.2349]], "relaxed_in": "r²SCAN", "starting_structure": "a measured one from the Crystallography Open Database"}, "ground_state": {"method": "r²SCAN", "program": "our DFT code", "energy_above_hull_meV_per_atom": 0, "magnetic_order": "none"}, "notes_on_the_results": {"notes": ["The remaining notes are on the crystal's structure and ground state.", "Learned potentials relaxed some other structures of this formula and put them higher, and DFT didn't calculate them, so one may still be lower."]}, "run_times": {"this_property": ["Our DFT code, r²SCAN single point with Bader charges (4 atoms, 864 k-points): 3 s on 4 vCPUs (AMD EPYC)."]}}